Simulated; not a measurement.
{"formula": "ZrMn6GaGe5", "space_group": "P-6m2", "property": "magnetic ground state among collinear orders", "method": {"name": "r²SCAN", "program": "dft", "known_error": "On metals of V to Ni other than oxides and halides in our tests, it told rightly whether a magnet has a net moment or is an antiferromagnet in 82 of 96, made strong magnets' net moments 14% too large on average, and gave moments to 13 of 22 that have no magnetic order. Its competing phases and elements may have used any of our builds. Put on one zero, their energies agreed within 0.13 meV per atom in nine of ten, but about one magnetic run in fifty ended in another state."}, "notes": ["The moments are spins alone, and a site's is that within a sphere whose radius is about 0.4 of its atom's shortest bond.", "A label such as Ge1 counts that element's sites, in the structure's order.", "Plain r²SCAN's moments in the antiferromagnetic metals that we tested were about right where the measured ones are large, but 1 to 2 μB too high where those are about 2 μB or less. Plain r²SCAN also gives moments, small or large, to many metals that have no magnetic order."], "caution": "Some of these results are doubtful; see the notes after them.", "values": {"magnetic_order": "antiferromagnetic", "kind_of_order_is_decided_in_this_method": true, "net_moment_μB_per_formula_unit": 0.0, "site_moments_μB": {"Mn": [2.46, -2.46], "Ge1": [0.15, -0.15], "Ge3": [0.14, -0.14], "Ge4": [0.15, -0.15]}, "list_of_orders": [{"order": "the ground state's order (spins opposed in none of the Mn–Mn pairs at 2.55 Å, none at 4.06 Å and all at 4.13 Å)", "energy_meV_per_magnetic_atom": -3.6}, {"order": "parallel spins", "energy_meV_per_magnetic_atom": 0}, {"order": "spins opposed in 1/3 of the Mn–Mn pairs at 2.55 Å, none at 4.06 Å and all at 4.13 Å", "energy_meV_per_magnetic_atom": 52}, {"order": "spins opposed in 1/3 of the Mn–Mn pairs at 2.55 Å, none at 4.06 Å and none at 4.13 Å", "energy_meV_per_magnetic_atom": 56}]}, "structure": {"cell": {"a": 5.114, "c": 8.154}, "sites": [["Zr", "1a", 0, 0, 0], ["Mn", "6n", 0.5002, 0.4998, 0.2515], ["Ga", "1c", "1/3", "2/3", 0], ["Ge", "1d", "1/3", "2/3", 0.5], ["Ge", "1e", "2/3", "1/3", 0], ["Ge", "1f", "2/3", "1/3", 0.5], ["Ge", "2g", 0, 0, 0.3384]], "relaxed_in": "r²SCAN", "starting_structure": "a calculated one, made by putting other elements into a structure from the Materials Project or the Crystallography Open Database and relaxing it with the learned potential PET-OMat"}, "ground_state": {"method": "r²SCAN", "program": "dft", "energy_above_hull_meV_per_atom": 27}, "notes_on_the_results": {"notes": ["By their coarse meshes of k-points, the list's energies can be several meV off.", "Another structure of this formula, one built by analogy with a form of ScMn₆GaGe₅, in space group P-6m2 too but with its atoms arranged differently, lies 15 meV per atom below the crystal.", "Spins are parallel out to 4.05 Å, and opposed in all of the Mn–Mn pairs at 4.10 Å and in none at 4.43 Å. The spins form (001) layers 4.1 Å apart, two up and two down.", "This is the lowest state found from 21 collinear starts. The list's distances and energies, per Mn, are from rougher runs with fewer k-points, on the structure relaxed from parallel spins. With the two compared states relaxed and with the full k-points, this state lies 5.1 meV per Mn below parallel spins. The list leaves out further states, from +59 up."]}}